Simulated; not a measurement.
{"formula": "AgSeO4", "space_group": "Pnma", "property": "altermagnetism and spin splitting", "method": {"name": "r²SCAN", "program": "dft", "known_error": "Its classing of a given order agreed with a second analysis for all 137 antiferromagnets in our tests, and r²SCAN overstated the largest splitting by 40% in the one metal that we set against photoemission (Yang et al., arXiv:2405.12575)."}, "notes": ["In the calculated order, spins are opposed in all of the Ag–Ag pairs at 3.69 Å and in none at 5.27 Å. The real crystal's pattern can be another.", "The remaining notes are on the crystal's structure and ground state.", "r²SCAN can choose the wrong magnetic order, or give one to a crystal that really has none."], "caution": "The crystal's structure or ground state is in some doubt; see the notes after the results.", "structure": {"cell": {"a": 9.139, "b": 7.383, "c": 5.261}, "sites": [["Ag", "4a", 0, 0, 0], ["Se", "4c", 0.1892, 0.25, 0.4499], ["O", "4c", 0.1296, 0.25, 0.7395], ["O", "4c", 0.3762, 0.25, 0.4394], ["O", "8d", 0.1454, 0.0603, 0.3023]], "relaxed_in": "r²SCAN", "starting_structure": "a guess, made by putting other elements into another crystal's structure, and relaxing or resizing it with learned potentials"}, "values": {"is_altermagnet": true, "largest_spin_moment_within_a_sphere_μB": 0.41, "wave_type": "d", "mean_splitting_in_the_top_1_eV_of_filled_states_eV": 0.023, "mean_splitting_in_the_bottom_1_eV_of_empty_states_eV": 0.007, "largest_splitting_in_those_filled_states_eV": 0.184, "is_clearly_below_other_sorts_of_order": true, "best_other_order_less_best_altermagnet_meV_per_magnetic_atom": 11}, "ground_state": {"method": "r²SCAN", "program": "dft", "energy_above_hull_meV_per_atom": 20, "magnetic_order": "antiferromagnetic"}, "notes_on_the_results": {"notes": ["It is an altermagnet, of d-wave type. No translation or inversion takes one spin's atoms to the other's, but a twofold screw rotation does. So the two spins' bands are split, with a sign that changes across two surfaces through Γ. Of the orders that were searched, the best that isn't an altermagnet lies 15 meV per Ag higher. An order that alternates from cell to cell is no altermagnet. For each of the 7 distinct ways to double the cell, the one that is most like this order was also run, with no atom moved from this order's own relaxed structure. The lowest of those, which alternates across the (001) planes, lies 11 meV per Ag higher. The energy that is given for the best other order counts the lowest of the doubled cells too.", "The splittings leave out spin–orbit coupling, and are between each band and the same band of the other spin at its k-point. A mean splitting is over a mesh of 251 k-points that is skewed to keep off the planes where symmetry allows no splitting. The largest splitting found in the top 1 eV of the filled states is 0.18 eV, between −0.25 and −0.06 eV from the valence top, at a point near k = (0.27, 0.23, 0.02). Bands are paired in order of energy, which understates a splitting where they cross. Here k is in the reciprocal axes of the conventional cell.", "The remaining notes are on the crystal's structure and ground state.", "Learned potentials relaxed some other structures of this formula and put them higher, and DFT didn't calculate them, so one may still be lower.", "Without a U, the gap in r²SCAN of a compound with moments on an open d shell can be several times too narrow."]}, "run_times": {"this_property": ["r²SCAN single point with band energies (24 atoms, 128 k-points, bands at 125 k-points, spin-polarised): 41 s on 16 vCPUs (AMD EPYC).", "r²SCAN single point, 8 runs (spin-polarised): from 20 s (24 atoms, 64 k-points) to 50 s (48 atoms, 32 k-points) on 16 vCPUs (AMD EPYC), summing to 3.9 min.", "Together these used 73 vCPU-minutes."]}}